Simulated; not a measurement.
{"formula": "C9H14N2O7", "space_group": "P2_1", "property": "refractive index and optical absorption", "method": {"name": "r²SCAN+rVV10 by independent particles, moved to HSE06's gap, without excitons, local fields, phonons or spin–orbit coupling", "program": "dft", "known_error": "In our tests on three crystals of molecules or rare-gas atoms the refractive index was 6 to 9% too high, partly because their relaxed cells are denser than the measured ones."}, "notes": ["Local fields, which are strong in a molecule or a molecular ion, would lower the index most along its bonds, and can halve the birefringence, though they hardly changed a carbonate's.", "The onsets rest on HSE06's gap, which is too narrow in such crystals, and leave out excitons, which lower a real edge and so take back much of that error, or reverse it. In our two tests, that gap lay 0.3 and 0.4 eV above the measured edge of absorption.", "Coordinates of k are in the reciprocal axes of the conventional cell.", "The remaining notes are on the crystal's structure and ground state.", "In a crystal of molecules, the gap in r²SCAN+rVV10 was typically 35 to 45% narrower than by G₀W₀ in our tests."], "structure": {"cell": {"a": 5.964, "b": 7.098, "c": 12.64, "beta": 91.79}, "sites": [["C", "2a", 0.013, 0, 0.0086], ["C", "2a", 0.1422, 0.4905, 0.1883], ["C", "2a", 0.1455, 0.497, 0.071], ["C", "2a", 0.1938, 0.9023, 0.3575], ["C", "2a", 0.2047, 0.6972, 0.3258], ["C", "2a", 0.2769, 0.5355, 0.8653], ["C", "2a", 0.3694, 0.5136, 0.04], ["C", "2a", 0.394, 0.4718, 0.2184], ["C", "2a", 0.4406, 0.6227, 0.3019], ["H", "2a", 0.0641, 0.0154, 0.1712], ["H", "2a", 0.0243, 0.9347, 0.3817], ["H", "2a", 0.0435, 0.377, 0.2223], ["H", "2a", 0.1382, 0.6127, 0.3908], ["H", "2a", 0.1288, 0.2901, 0.4573], ["H", "2a", 0.1922, 0.9898, -0.0009], ["H", "2a", 0.1744, 0.6789, 0.6617], ["H", "2a", 0.2365, 0.8711, 0.6123], ["H", "2a", 0.3078, 0.9244, 0.4259], ["H", "2a", 0.3628, 0.3955, 0.4632], ["H", "2a", 0.3791, 0.151, 0.5634], ["H", "2a", 0.4063, 0.0248, 0.2588], ["H", "2a", 0.4431, 0.3319, 0.2456], ["H", "2a", 0.4553, 0.2334, 0.7317], ["O", "2a", 0.0744, 0.6686, 0.2306], ["O", "2a", 0.125, 0.7704, 0.6085], ["O", "2a", 0.2449, 0.0278, 0.2741], ["O", "2a", 0.2643, 0.3122, 0.5022], ["O", "2a", 0.3216, 0.5512, 0.7697], ["O", "2a", 0.45, 0.0454, 0.6068], ["O", "2a", 0.4831, 0.0077, 0.8784], ["N", "2a", 0.0546, 0.5198, 0.8914], ["N", "2a", 0.4393, 0.5328, 0.9432]], "relaxed_in": "r²SCAN+rVV10", "starting_structure": "a measured one from the Crystallography Open Database"}, "values": {"refractive_index_at_long_wavelengths": 1.65, "electronic_permittivity": 2.71, "refractive_index_at_589_nm": 1.67, "refractive_index_at_589_nm_by_polarisation": {"along b": 1.53, "at 13° from a": 1.67, "at 15° from c": 1.8}, "birefringence_at_long_wavelengths": 0.242, "birefringence_at_589_nm": 0.269, "abbe_number": 37, "onset_of_direct_absorption_at_1_per_μm_eV": 4.8, "onset_above_band_gap_eV": 0.05, "onset_of_direct_absorption_at_10_per_μm_eV": 4.88, "direct_absorption_at_589_nm_per_μm": 0, "efficiency_of_an_ideal_solar_cell_0.5_μm_thick_by_direct_absorption_percent": 0.0}, "ground_state": {"method": "r²SCAN+rVV10", "program": "dft", "energy_above_hull_meV_per_atom": 199, "magnetic_order": "none"}, "notes_on_the_results": {"notes": ["Every transition is moved up by 0.98 eV, which makes the least direct gap 4.80 eV, as in HSE06. The band gap in HSE06 is 4.75 eV, and without phonons nothing is absorbed between the two.", "The transition across r²SCAN+rVV10's least direct gap, at a point near k = (0, 0.25, 0), is weak: its Kane energy 2|p|²/m is 0.24 eV, as a mean over polarisations. The first transition at that point whose mean Kane energy is 1 eV or more lies 1.36 eV higher. But absorption is strong just above that gap, so the transition across the least direct gap doesn't describe the edge.", "Some polarisation reaches 1 per μm at 4.80 eV, and at 5.21 eV all of them do, a spread of 0.41 eV. The first polarisation lies at 43° from a and the last at 41° from c, 90° apart.", "Up to 12 eV, the mean ε₂, smoothed by 0.1 eV, has peaks of 1.7 at 5.1 eV, 3.0 at 6.2 eV and 1.3 at 7.2 eV."]}, "run_times": {"this_property": ["HSE06 single point with band energies (64 atoms, 18 k-points, bands at 10 k-points): 2.0 min on 16 vCPUs (Intel Xeon).", "r²SCAN+rVV10 single point with independent-particle optics (64 atoms, 36 k-points, 18-point k-mesh for the optics, 242 bands, k·p interpolation between the k-points): 60 s on 16 vCPUs (Intel Xeon).", "r²SCAN+rVV10 single point with independent-particle optics (64 atoms, 36 k-points, 1 k-point for the optics, 92 empty bands): 48 s on 16 vCPUs (Intel Xeon).", "Together these used 61 vCPU-minutes."]}}